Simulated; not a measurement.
{"formula": "SiC", "space_group": "F-43m", "property": "a dopant's or impurity's charge states, levels and formation energy", "of": {"defect": "interstitial Fe"}, "series": ["Guests between the atoms in SiC (F-43m)", "Fe between the atoms in different crystals"], "results": {"r²SCAN": {"method": {"name": "r²SCAN supercell at one k-point, searched from several starting structures in PBEsol, corrected for its size, and set against HSE06's band edges, with the energies of the states that are stable or nearly so from a larger supercell of 144 atoms", "program": "VASP 6.6.1 for the supercells and the alignment of the band edges, and our DFT code for the host's permittivities, gap in HSE06 and competing phases, with our own scripts for the search, the relaxations and the size correction", "known_error": "As it's run here, against 10 measured levels of interstitials (all in Si or Ge), this method was 0.08 eV off on average, or 7% of the gap (18% at worst), where guessing mid-gap is 27% off. Any that it didn't find in the gap (2) count as at its edge. That passed our mark. The tests of the method as it's run here weren't blind: the calculation, and our rules for which values count, were refined after results on those cases had been seen, though nothing was fitted to them. Formation energies were checked only for 8 interstitial 3d metals in Si, and were 0.43 eV (16%) from measured ones on average, and mostly too low.", "formation_energies": "They are VASP's, all lowered by 0.07 eV, which is our DFT code's difference from it on single points at a charge of +2, each with its own elements. That is because VASP's PAW files here are lighter."}, "values": {"host_band_gap_in_HSE06_eV": 2.23, "stable_charges": [3, 2, 1, 0], "transition_levels": [{"charges": "+3/+2", "above_valence_band_eV": 0.01, "below_conduction_band_eV": 2.21}, {"charges": "+2/+1", "rests_on": "the carrier's orbital in the distorted cell without it, which avoids self-interaction", "above_valence_band_eV": 1.41, "below_conduction_band_eV": 0.82, "kind": "electron localised at the defect"}, {"charges": "+1/0", "rests_on": "the carrier's orbital in the distorted cell without it, which avoids self-interaction", "above_valence_band_eV": 1.45, "below_conduction_band_eV": 0.78}], "formation_energy_with_fermi_level_at_valence_band_top_eV": {"+3": 2.56, "+2": 2.57, "+1": 3.98, "0": 5.43, "-1": 7.76, "-2": 10.49}, "formation_energy_with_fermi_level_in_mid_gap_eV": 4.8, "growth_for_these_energies": {"favours_the_defect": "most", "chemical_potentials_from_elements_at_0_K_eV": {"Fe": -0.1}, "in_equilibrium_with": ["elemental C", "solid Fe₃Si from our own calculations"]}, "unpaired_electrons": {"+3": 5, "+2": 0, "+1": 1, "0": 2}}, "bader_charges": {"method": "Bader's partition of r²SCAN's density in our DFT code, on VASP's structures and spins, in units of e. They are usually much smaller than formal charges.", "by_the_cell's_charge": {"+3": {"guest": 0.88, "nearest_neighbours": [{"element": "Si", "count": 5, "mean_charge": 2.83, "in_the_perfect_crystal": 2.89}, {"element": "C", "count": 4, "mean_charge": -2.57, "in_the_perfect_crystal": -2.89}]}, "+2": {"guest": 0.21, "nearest_neighbours": [{"element": "Si", "count": 4, "mean_charge": 2.85, "in_the_perfect_crystal": 2.89}, {"element": "C", "count": 6, "mean_charge": -2.67, "in_the_perfect_crystal": -2.89}]}, "0": {"guest": 0.09, "nearest_neighbours": [{"element": "Si", "count": 3, "mean_charge": 2.78, "in_the_perfect_crystal": 2.89}, {"element": "C", "count": 4, "mean_charge": -2.78, "in_the_perfect_crystal": -2.89}]}}}, "second_code": {"method": "Our DFT code repeated the stable states in r²SCAN as single points on VASP's structures and spins, with its own PAW files and its own energies of the elements. It then searched each for a lower electronic state, with the spin free and the atoms held. The structures, the band edges, any change in a larger supercell and any hydrogen-like estimate are taken from the first calculation, so those aren't checked. For a localised carrier only the closed shell at its structure was repeated, since its energy is taken from that.", "levels_above_valence_band": {"(+3/+2)": {"VASP_eV": 0.01, "dft_eV": 0.02, "difference_as_percent_of_the_gap": 0.2}, "(+2/+1)": {"VASP_eV": 1.41, "dft_eV": 1.43, "difference_as_percent_of_the_gap": 1.0}, "(+1/0)": {"VASP_eV": 1.45, "dft_eV": 1.44, "difference_as_percent_of_the_gap": -0.3}}, "formation_energy_from_the_elements_in_mid_gap": {"VASP_eV": 4.77, "dft_eV": 4.7, "difference_as_percent": -1.4}, "search_by_charge": {"+3": "It found no state more than 0.05 eV lower.", "+2": "It found no state more than 0.05 eV lower.", "0": "It found no state more than 0.05 eV lower."}}}, "HSE06": {"method": {"name": "HSE06 supercell at one k-point, with the atoms relaxed from where r²SCAN left them after a search in PBEsol, and corrected for its size, with r²SCAN's changes of energy in a larger supercell of 144 atoms", "program": "Our DFT code, after the semilocal runs in VASP 6.6.1, with our own scripts for the search, the relaxations and the size correction", "known_error": "As it's run here, against 9 measured levels of interstitials (all in Si or Ge), this method was 0.13 eV off on average, or 12% of the gap (28% at worst), where guessing mid-gap is 26% off. Any that it didn't find in the gap (2) count as at its edge. That missed our pass mark, since it lacked over a fifth of the levels. It gave no value for 1 more. The tests of the method as it's run here weren't blind: the calculation, and our rules for which values count, were refined after results on those cases had been seen, though nothing was fitted to them."}, "values": {"host_band_gap_eV": 2.23, "stable_charges": [2, 0], "further_charges_may_be_stable": true, "transition_levels": [{"charges": "+2/0", "above_valence_band_eV": 1.39, "below_conduction_band_eV": 0.84}]}}, "DD-RSH-CAM": {"method": {"name": "DD-RSH-CAM supercell at one k-point, with the atoms relaxed from where r²SCAN left them after a search in PBEsol, and corrected for its size, with r²SCAN's changes of energy in a larger supercell of 144 atoms", "program": "Our DFT code, after the semilocal runs in VASP 6.6.1, with our own scripts for the search, the relaxations and the size correction", "known_error": "As it's run here, against 9 measured levels of interstitials (all in Si or Ge), this method was 0.23 eV off on average, or 20% of the gap (54% at worst), and mostly too high, where guessing mid-gap is 26% off. Any that it didn't find in the gap (2) count as at its edge. That missed our pass mark, since it lacked over a fifth of the levels. It gave no value for 1 more. The tests of the method as it's run here weren't blind: the calculation, and our rules for which values count, were refined after results on those cases had been seen, though nothing was fitted to them."}, "values": {"host_band_gap_eV": 2.44, "stable_charges": [3, 2, 1, 0], "transition_levels": [{"charges": "+3/+2", "above_valence_band_eV": 1.34, "below_conduction_band_eV": 1.1}, {"charges": "+2/+1", "above_valence_band_eV": 1.45, "below_conduction_band_eV": 0.99}, {"charges": "+1/0", "above_valence_band_eV": 1.6, "below_conduction_band_eV": 0.85}]}}}, "formation_energy_from_the_elements_in_mid_gap": {"about": "The guest comes from its element at 0 K, and any atom that it replaces returns to its own, so no compound limits their chemical potentials. The Fermi level is in the middle of HSE06's gap, and each method has its own lowest charge there. The elements have r²SCAN's structures and magnetic orders in each method, but for weak moments and moves worth under 0.05 eV, and any change that r²SCAN found in a larger supercell is added in each. Unless it's noted otherwise, the r²SCAN and rev-vdW-DF2 values are VASP's, shifted by our DFT code's difference from it on single points in r²SCAN. The HSE06 value comes from the same code and supercells as its levels, with no dispersion forces. The rev-vdW-DF2 value comes from single points in VASP on r²SCAN's structures and spins, at each charge within 0.5 eV of the lowest in r²SCAN. HSE06's and rev-vdW-DF2's formation energies haven't been checked against measurements. HSE06's value rests on elemental Fe, and a hybrid is poorly suited to a magnetic metal.", "r²SCAN": {"program": "VASP, shifted towards our DFT code", "charge": 2, "energy_eV": 4.7}, "HSE06": {"program": "our DFT code", "charge": 2, "energy_eV": 4.8, "by_charge_with_fermi_level_at_valence_band_top_eV": {"+2": 2.58, "0": 5.35}}, "rev-vdW-DF2": {"program": "VASP, shifted towards our DFT code", "charge": 2, "energy_eV": 4.51}, "agreement": {"on_the_sign": "they agree", "spread_eV": 0.29, "spread_as_percent_of_the_mean_size": 6}}, "explaining_quantities": {"about": "These are for the first supercell, and the charges that came out stable, except those whose energy is only an estimate. Each functional relaxes from the last one's structure, and stops once it's predicted to gain under 8 meV more (16 in r²SCAN, after its first step), so distances may be a few hundredths of an Å off its own minimum, or still the last one's. One k-point can split bonds that should be equal, by as much as 6% for a soft centre in a narrow gap, and so a splitting of that size doesn't show a real distortion. A guest's move off its site may be false too. Orbitals are Kohn–Sham ones at the supercell's one k-point, which misses the band edges, and count from that functional's own valence-band top with no correction for the cell's charge, so they aren't transition levels. The nearest atoms needn't all be bonded.", "host_band_edges_on_r²SCAN's_structure_with_the_mean_potentials_aligned": {"r²SCAN": {"valence_band_top_eV": 0.0, "conduction_band_bottom_eV": 1.72}, "HSE06": {"valence_band_top_eV": -0.49, "conduction_band_bottom_eV": 1.74}}, "host_static_permittivity_in_r²SCAN_principal_values": [9.9, 9.9, 9.9], "r²SCAN": {"moments_and_shares": "within VASP's atomic spheres", "by_charge": {"+3": {"nearest_atoms_Å": {"C": [1.93, 1.93, 1.93, 1.93], "Si": [2.35, 2.35, 2.35, 2.35, 2.35, 2.36]}, "largest_move_of_a_host_atom_Å": 0.18, "the_cell's_moment_μB": 5, "moment_on_the_guest_μB": 2.94, "highest_filled_orbital": {"eV": -0.22, "percent_on_the_guest": 9}, "lowest_empty_orbital": {"eV": 0.8, "percent_on_the_guest": 68}}, "+2": {"nearest_atoms_Å": {"Si": [2.08, 2.08, 2.08, 2.08], "C": [2.16, 2.16, 2.16, 2.16, 2.16, 2.16]}, "largest_move_of_a_host_atom_Å": 0.2, "the_cell's_moment_μB": 0, "highest_filled_orbital": {"eV": -0.29, "percent_on_the_guest": 3}, "lowest_empty_orbital": {"eV": 1.72, "percent_on_the_guest": 67}}, "0": {"nearest_atoms_Å": {"C": [1.85, 2.05, 2.05, 2.05], "Si": [2.21, 2.22, 2.24, 2.31]}, "largest_move_of_a_host_atom_Å": 0.14, "the_cell's_moment_μB": 2, "moment_on_the_guest_μB": 1.49, "highest_filled_orbital": {"eV": 0.97, "percent_on_the_guest": 68}, "lowest_empty_orbital": {"eV": 1.96, "percent_on_the_guest": 60}}}}, "HSE06": {"moments_and_shares": "Hirshfeld's and Voronoi's, in our DFT code", "by_charge": {"+2": {"nearest_atoms_Å": {"Si": [2.09, 2.09, 2.09, 2.1], "C": [2.15, 2.15, 2.15, 2.15, 2.15, 2.15]}, "largest_move_of_a_host_atom_Å": 0.21, "the_cell's_moment_μB": 0, "highest_filled_orbital": {"eV": -0.3, "percent_on_the_guest": 1}, "lowest_empty_orbital": {"eV": 2.56, "percent_on_the_guest": 19}}, "0": {"nearest_atoms_Å": {"C": [1.84, 2.04, 2.04, 2.04], "Si": [2.22, 2.23, 2.24]}, "largest_move_of_a_host_atom_Å": 0.14, "the_cell's_moment_μB": 2, "moment_on_the_guest_μB": 1.62, "highest_filled_orbital": {"eV": 1.01, "percent_on_the_guest": 37}, "lowest_empty_orbital": {"eV": 2.8, "percent_on_the_guest": 16}}}}, "DD-RSH-CAM": {"moments_and_shares": "Hirshfeld's and Voronoi's, in our DFT code", "by_charge": {"+3": {"nearest_atoms_Å": {"C": [1.92, 1.93, 1.93, 1.93], "Si": [2.37, 2.37, 2.37, 2.37, 2.37, 2.37]}, "largest_move_of_a_host_atom_Å": 0.2, "the_cell's_moment_μB": 5, "moment_on_the_guest_μB": 3.58, "highest_filled_orbital": {"eV": -0.32, "percent_on_the_guest": 1}, "lowest_empty_orbital": {"eV": 2.2, "percent_on_the_guest": 25}}, "+2": {"nearest_atoms_Å": {"Si": [2.1, 2.1, 2.1, 2.1], "C": [2.15, 2.15, 2.15, 2.15, 2.15, 2.15]}, "largest_move_of_a_host_atom_Å": 0.21, "the_cell's_moment_μB": 0, "highest_filled_orbital": {"eV": -0.31, "percent_on_the_guest": 0}, "lowest_empty_orbital": {"eV": 2.91, "percent_on_the_guest": 4}}, "+1": {"nearest_atoms_Å": {"Si": [2.07, 2.07, 2.07, 2.07], "C": [2.15, 2.16, 2.18, 2.18, 2.23, 2.23]}, "largest_move_of_a_host_atom_Å": 0.19, "the_cell's_moment_μB": 1, "moment_on_the_guest_μB": 0.9, "highest_filled_orbital": {"eV": 0.31, "percent_on_the_guest": 28}, "lowest_empty_orbital": {"eV": 3.06, "percent_on_the_guest": 1}}, "0": {"nearest_atoms_Å": {"C": [1.9, 2.01, 2.02, 2.04], "Si": [2.26, 2.27, 2.28, 2.29, 2.3, 2.31]}, "largest_move_of_a_host_atom_Å": 0.15, "the_cell's_moment_μB": 2, "moment_on_the_guest_μB": 2.31, "highest_filled_orbital": {"eV": 1.81, "percent_on_the_guest": 19}, "lowest_empty_orbital": {"eV": 3.09, "percent_on_the_guest": 10}}}}}, "structure": {"host": {"relaxed_in": "r²SCAN", "relaxed_by": "our DFT code", "cell": {"a": 4.357}, "sites": [["Si", "4a", 0, 0, 0], ["C", "4c", 0.25, 0.25, 0.25]], "starting_structure": "a measured one from the Crystallography Open Database"}, "defect_in_r²SCAN": {"supercell_vectors_Å": [[0.0, -4.357, 8.713], [8.713, 0.0, 4.357], [-4.357, 8.713, 0.0]], "the_16_nearest_atoms_from_the_guest_by_charge_Å": {"+3": [["C", 1.11, 1.12, -1.12], ["C", -1.12, -1.11, -1.11], ["C", 1.12, -1.11, 1.12], ["C", -1.11, 1.12, 1.11], ["Si", 0.0, 0.0, -2.35], ["Si", 2.35, 0.0, -0.01], ["Si", 0.0, 0.01, 2.35], ["Si", -2.35, 0.0, 0.0], ["Si", 0.0, 2.35, 0.0], ["Si", -0.01, -2.36, 0.0], ["C", 1.1, -3.29, -1.11], ["C", -1.11, -1.1, 3.29], ["C", 3.29, 1.11, 1.1], ["C", -1.11, 1.1, -3.29], ["C", -3.29, 1.11, -1.1], ["C", 1.1, -1.11, -3.29]], "+2": [["Si", 1.2, -1.2, -1.2], ["Si", -1.2, -1.2, 1.2], ["Si", -1.2, 1.2, -1.2], ["Si", 1.2, 1.2, 1.2], ["C", 2.16, 0.0, 0.0], ["C", 0.0, 2.16, 0.0], ["C", 0.0, -2.16, 0.0], ["C", 0.0, 0.0, 2.16], ["C", 0.0, 0.0, -2.16], ["C", -2.16, 0.0, 0.0], ["Si", 3.26, 1.1, -1.11], ["Si", -1.11, -3.26, -1.1], ["Si", -1.1, 1.11, 3.26], ["Si", -1.11, -1.11, -3.27], ["Si", 1.11, 3.26, -1.11], ["Si", 1.1, 1.1, -3.27]], "+1": [["Si", -1.21, -1.19, 1.19], ["Si", 1.22, 1.18, 1.19], ["Si", 1.21, -1.19, -1.19], ["Si", -1.22, 1.19, -1.19], ["C", 0.0, 2.16, 0.0], ["C", 0.0, -2.16, 0.0], ["C", 0.01, 0.0, 2.17], ["C", 0.0, -0.01, -2.18], ["C", 2.22, -0.01, 0.0], ["C", -2.22, 0.0, 0.0], ["Si", -1.1, -3.25, -1.09], ["Si", 1.1, 3.25, -1.1], ["Si", -1.09, 1.1, 3.25], ["Si", -1.1, 3.26, 1.1], ["Si", 1.1, -3.26, 1.1], ["Si", -1.1, -1.1, -3.26]], "0": [["C", -1.06, 1.08, 1.06], ["C", 1.24, 1.06, -1.24], ["C", 1.25, -1.23, 1.06], ["C", -1.06, -1.24, -1.25], ["Si", -2.21, -0.12, -0.13], ["Si", 0.13, -0.12, 2.22], ["Si", 0.13, 2.23, -0.13], ["Si", 0.08, -2.31, -0.09], ["Si", 0.08, -0.09, -2.32], ["Si", 2.33, -0.08, -0.09], ["C", -3.2, -1.18, 1.02], ["C", -1.01, -1.18, 3.21], ["C", -3.21, 1.03, -1.19], ["C", 1.2, 3.22, 1.01], ["C", 1.2, 1.03, 3.21], ["C", -1.01, 3.22, -1.2]]}}}, "notes": {"on all the methods": ["Charges from +4 to −2 were calculated, in a supercell of 72 atoms whose images lie 9.7 Å apart. There, at one mean-value k-point, away from Γ, VASP relaxed 95 defect structures with PBEsol, and then, with r²SCAN, the best at each charge that the defect held. A relaxation stops, often at its first step in the second functional, once it is predicted to gain under 4 meV more in the first or 8 meV in the second (16 after its first step), and that gain is counted. One that runs out of steps may have up to 50 meV left. The size correction (after Kumagai and Oba) uses a static permittivity of 9.9. Of the structures in PBEsol, 48 began from random places, at charges of +2, +1, 0 and −1. Where PBEsol left other forms near the best there, the lowest few were relaxed in r²SCAN too. Last, five in PBEsol began from the best structure of a nearby charge. That stage, with its finds carried to nearby charges, lowered the first supercell's own state by 0.06 eV at +1. Afterwards the best structure was relaxed again in r²SCAN with another net moment: 3 μB at +3, 5 μB at +3 and 4 μB at +2. Such starting structures were picked by the spins that a hybrid or a second code had found in a first pass, by close d orbitals, or by the next charge's new spin. That gave a lower state, in the first supercell by 1.08 eV at +3 (from 1 to 5 μB).", "Only its likeliest places and some random ones were calculated, so a lower one may have been missed.", "A guest that takes a host atom's site, and leaves that atom between the others, can count as this defect too, but the search often misses such forms. The values aren't compared with those of the two as separate defects, which may cost less.", "Only the nearest neighbours are listed, so longer bonds may be left out.", "Every value leaves out spin–orbit coupling, which in r²SCAN hardly changes the host's gap.", "The host was relaxed with its symmetry kept. On a coarser k-mesh that both codes took, VASP's gap with the supercell's PAW files differs from our DFT code's in HSE06 by +0.004 eV (+0.2%), and in DD-RSH-CAM by +0.025 eV (+1.0%).", "DD-RSH-CAM's share of exact exchange comes from the electronic permittivity in r²SCAN, and wasn't made self-consistent.", "The search can still miss a lower structure. In 91 settled defects of a random sample, twelve further random starting structures at each charge that they held lowered the least energy at some Fermi level by over 0.1 eV in 11, in r²SCAN's first supercell. The median of those falls was 0.4 eV (17% of the gap), and the largest 1.9 eV. Counting unstable charges too, 27 of 424 states fell by over 0.1 eV. This record's values include no such further random structures.", "At a charge of +1, the stage with random starts replaced the search's earlier state, for a gain of under 0.5 eV. That earlier state didn't go on to any larger supercell or hybrid, where it could be the lower. ", "To scale any error here, 0.1 eV is 4.5% of this crystal's gap in HSE06. The tests and other runs of ours that the methods' notes cite mostly used earlier builds of the programs."], "on r²SCAN": ["Aligned by the mean electrostatic potential, HSE06's valence-band top lies 0.49 eV below r²SCAN's, and its conduction-band bottom 0.01 eV above r²SCAN's, whose gap is 1.72 eV with the supercell's settings. Unless it is said below, a deep level stays put while those edges move, so its depth changes by that edge's shift.", "With r²SCAN, VASP also relaxed the states that are stable or nearly so in a larger supercell, of 144 atoms whose images lie 12.7 Å apart, and corrected them likewise. That changed their energies by −0.20 eV at +3, −0.11 eV at +2, −0.02 eV at +1, −0.01 eV at +1 with the electron trapped, +0.06 eV at 0 and +0.07 eV at −1. The results include those changes, while the structures and the relaxation that follows a capture are the first cell's. Any other charge takes the change of the nearest one that was repeated without a trapped carrier. Counting from the valence-band top, the first cell alone gave (+2/+1) at 1.32 eV; (+1/0) at 1.37 eV. A still larger cell might move the formation energy by up to as much again, either way.", "At the level (+2/+1) the electron is localised on a single Fe (one with 4 Si neighbours). Its energy is taken from the orbital that it fills, in the distorted cell with that orbital empty, since r²SCAN would spread it out, and moves with the conduction-band bottom from r²SCAN to HSE06. No negative state was found to be stable in the gap (though the crossing (0/−1) lies only 0.11 eV inside the conduction band).", "At a charge of +3, with five unpaired electrons and 73% of the atoms' spin on one Fe, it has 4 C at 1.93 Å and 5 Si at 2.35 Å. At a charge of 0, with two unpaired electrons and 83% of the atoms' spin on one Fe, it has 4 C at 1.85 to 2.05 Å and 3 Si at 2.23 Å. At a charge of +1 the defect has the localised electron. 70% of its orbital is on one Fe.", "From its element at 0 K, whatever else that would form, it costs 0.09 eV less.", "Of that relaxation, 0.10 eV is the correction for the cell's size, mostly for the ions' polarisation beyond it. The motion and its forces are only those within the cell. By the forces that set off that motion, the phonons' mean energy is 92 meV, and so the Huang–Rhys factor is 2.8. That makes the band 0.36 eV wide at half its height in the cold, and 0.38 eV at 300 K. The two states' parabolas cross 1.3 eV up, which is the classical barrier to capture without light. Any error in HSE06's gap passes into these energies. Stiff modes rule the phonons' mean energy, so the Huang–Rhys factor is a lower bound. This isn't the light of a transition within Fe's own d or f shells, which wasn't calculated. In our tests of an earlier version of this method in GaN, emission peaks were 0.15 to 0.9 eV too low, or 4 to 26% of its gap.", "Where Fe has a partly filled d or f shell, its levels are less sure, since r²SCAN misplaces such a shell. That near the valence-band top, and at so high a charge, (+3/+2) may not lie in the gap at all, given the error of the correction for the cell's size.", "The size correction reaches 2.4 eV in the first supercell, so the energy at a charge of +3 is less sure. The level (+3/+2) lies inside r²SCAN's own valence band, and would leave the gap if it moved with that edge to HSE06's. The charge +1 is stable by only 0.02 eV, which is within this method's error, so it may not be stable at all.", "The chemical potentials rest on energies at 0 K in r²SCAN, by our DFT code, of the elements, the host and any competing phases, each relaxed within its symmetry and searched for lower magnetic states in small cells. Those phases were picked from lists of known and predicted crystals by earlier calculations and learned potentials' estimates, so one may have been missed. Unmeasured cells that seem to be only the host with a little of the guest weren't counted."], "on HSE06": ["Our DFT code then relaxed the perfect cell and nine of the defect's structures in HSE06, on the same lattice. The perfect cell's atoms hardly moved. The valence-band top is the perfect cell's highest level, moved by HSE06's step from its k-point to the true top, and the gap of 2.2 eV is HSE06's by our DFT code.", "At each structure's end our DFT code searched for a lower electronic state, with the net spin free. The atoms were held in that search, so it can miss a state that is lower only once they have moved. For the states that count it found none more than 0.03 eV lower.", "With r²SCAN, VASP also relaxed the states that are stable or nearly so in a larger supercell, of 144 atoms whose images lie 12.7 Å apart, and corrected them likewise. That changed their energies by −0.20 eV at +3, −0.11 eV at +2, −0.01 eV at +1, +0.06 eV at 0 and +0.07 eV at −1. HSE06 wasn't run in that cell, and its energies at those charges are given the same changes. Any other charge takes the change of the nearest one that was repeated without a trapped carrier. Where its own electron is spread and not trapped, that state takes the change of the one without it.", "As the Fermi level rises through the gap, the defect's charge goes from +2 to 0. (+2/0) lies 1.39 eV above the valence-band top and 0.84 eV below the conduction-band bottom. It takes more than one electron at once, but there the charge +1 lies 0.00 eV higher, so near that a negative U isn't shown. No negative state was found to be stable in the gap (though the crossing (0/−1) lies only 0.25 eV inside the conduction band).", "That study's energy at a charge of +1 isn't plain r²SCAN's, whose self-interaction tends to spread a carrier. The trapped electron's energy is taken from its orbital, as calculated in the same structure without that carrier.", "At a charge of +2, it has 4 Si at 2.09 Å and 6 C at 2.15 Å. At a charge of 0, with two unpaired electrons and 79% of the atoms' spin on one Fe, it has 4 C at 1.84 to 2.04 Å and 3 Si at 2.23 Å.", "The defect's own relaxation in HSE06 gained 0.01 eV at +3, 0.02 eV at +2, 0.00 eV at +1, 0.01 eV at 0, 0.01 eV at −1 and 0.01 eV at −2. With self-interaction taken out, the study in r²SCAN traps an electron 0.82 eV from the conduction-band bottom, at a charge of +1. Methods can differ by half an eV or more on such a carrier, even on one structure.", "The following capture's numbers are only for information, and aren't settled, since one of its two states isn't counted as stable. At a charge of 0 the defect can capture a hole from the valence-band top, which frees 1.38 eV. The atoms then rearrange, by 13.7 amu^½ Å in mass-weighted distance, and give 0.60 eV to phonons, so the emission peaks at 0.79 eV. Of that relaxation, 0.11 eV is the correction for the cell's size, mostly for the ions' polarisation beyond it. The motion and its forces are only those within the cell. An atom moves by 1.5 Å or more, even to the nearest copy of the final structure. By the forces that set off that motion, the phonons' mean energy is 56 meV, and so the Huang–Rhys factor is 11. That makes the band 0.43 eV wide at half its height in the cold, and 0.48 eV at 300 K. The two states' parabolas cross 0.26 eV up, which is the classical barrier to capture without light. Any error in HSE06's gap passes into these energies. This capture is at the level (+1/0), 1.38 eV above the valence-band top and 0.84 eV below the conduction-band bottom. That isn't among the levels above, since the state at a charge of +1 misses being stable by 0.00 eV where it comes nearest.", "Where Fe has a partly filled d or f shell, its levels are less sure, since its starting structures and spins come from semilocal functionals, and a hybrid too can misplace such a shell."], "on DD-RSH-CAM": ["Our DFT code then relaxed the perfect cell and nine of the defect's structures in DD-RSH-CAM, on the same lattice. The perfect cell's atoms hardly moved. The valence-band top is the perfect cell's highest level, moved by DD-RSH-CAM's step from its k-point to the true top, and the gap of 2.4 eV is DD-RSH-CAM's by our DFT code. DD-RSH-CAM's share of exact exchange falls from 100% at short range to 15% at long range, which is the inverse of the crystal's electronic permittivity, and is half way between at 0.3 Å.", "At each structure's end our DFT code searched for a lower electronic state, with the net spin free. The atoms were held in that search, so it can miss a state that is lower only once they have moved. At a charge of −2 the state that counts is that search's, with opposed moments and no net spin, and lies 0.79 eV below the state with no net spin from which the search began, which is part of its gain on relaxing.", "With r²SCAN, VASP also relaxed the states that are stable or nearly so in a larger supercell, of 144 atoms whose images lie 12.7 Å apart, and corrected them likewise. That changed their energies by −0.20 eV at +3, −0.11 eV at +2, −0.01 eV at +1, +0.06 eV at 0 and +0.07 eV at −1. DD-RSH-CAM wasn't run in that cell, and its energies at those charges are given the same changes. Any other charge takes the change of the nearest one that was repeated without a trapped carrier. Where its own electron is spread and not trapped, that state takes the change of the one without it.", "No negative state was found to be stable in the gap (though the crossing (0/−1) lies only 0.31 eV inside the conduction band).", "That puts (+3/+2) 2.21 eV, (+2/+1) 0.82 eV and (+1/0) 0.78 eV below HSE06's conduction-band bottom. That study's energy at a charge of +1 isn't plain r²SCAN's, whose self-interaction tends to spread a carrier. The trapped electron's energy is taken from its orbital, as calculated in the same structure without that carrier.", "At a charge of +2, it has 4 Si at 2.10 Å and 6 C at 2.15 Å. At a charge of +3, with five unpaired electrons and 72% of the atoms' spin on one Fe, it has 4 C at 1.93 Å. At a charge of 0, with two unpaired electrons and 79% of the atoms' spin on one Fe, it has 4 C at 1.90 to 2.04 Å and 6 Si at 2.26 to 2.31 Å.", "The defect's own relaxation in DD-RSH-CAM gained 0.03 eV at +3, 0.04 eV at +2, 0.01 eV at +1, 0.05 eV at 0, 0.10 eV at −1 and 0.82 eV at −2. With self-interaction taken out, the study in r²SCAN traps an electron 0.82 eV from the conduction-band bottom, at a charge of +1. Methods can differ by half an eV or more on such a carrier, even on one structure.", "Of that relaxation, 0.09 eV is the correction for the cell's size, mostly for the ions' polarisation beyond it. The motion and its forces are only those within the cell. By the forces that set off that motion, the phonons' mean energy is 95 meV, and so the Huang–Rhys factor is 4.5. That makes the band 0.47 eV wide at half its height in the cold, and 0.48 eV at 300 K. The two states' parabolas cross 0.62 eV up, which is the classical barrier to capture without light. Any error in DD-RSH-CAM's gap passes into these energies. Stiff modes rule the phonons' mean energy, so the Huang–Rhys factor is a lower bound. This isn't the light of a transition within Fe's own d or f shells, which wasn't calculated. This hybrid's light, as it's calculated here, wasn't checked against measurement.", "Where Fe has a partly filled d or f shell, its levels are less sure, since its starting structures and spins come from semilocal functionals, and a hybrid too can misplace such a shell.", "The charges +2 and +1 are stable by 0.08 eV at most, which is within this method's error, so they may not all be stable."]}, "run_times": ["HSE06 single point, with a search for lower states, in our DFT code (72 atoms): 85 s on 8 vCPUs (AMD EPYC).", "HSE06 relaxation, with a search for lower states, in our DFT code, 4 runs (72 to 73 atoms): 34 to 835 s each on 8 vCPUs (AMD EPYC, Intel Xeon).", "HSE06 band edges of the host in our DFT code (2 atoms): 5 s on 16 vCPUs (AMD EPYC).", "HSE06 relaxation, with a search for lower states, in our DFT code, 7 runs (73 atoms): 15 to 26 s each on one H200.", "DD-RSH-CAM single point, with a search for lower states, in our DFT code (72 atoms): 107 s on 8 vCPUs (AMD EPYC).", "DD-RSH-CAM relaxation, with a search for lower states, in our DFT code, 3 runs (72 to 73 atoms): 48 to 662 s each on 8 vCPUs (AMD EPYC).", "DD-RSH-CAM band edges of the host in our DFT code (2 atoms): 7 s on 16 vCPUs (AMD EPYC).", "DD-RSH-CAM relaxation, with a search for lower states, in our DFT code, 7 runs (73 atoms): 31 to 60 s each on one H200.", "HSE06 single point, with a search for lower states, in our DFT code (73 atoms): 36 s on one H200.", "DD-RSH-CAM single point, with a search for lower states, in our DFT code (73 atoms): 15 s on one H200.", "HSE06 single point of a reference in our DFT code (1 atoms): 43 s on 8 vCPUs (AMD EPYC).", "r²SCAN single point, with a search for lower states, in our DFT code, 5 runs (72 to 73 atoms): 25 to 51 s each on 8 vCPUs (AMD EPYC).", "r²SCAN single point of a reference in our DFT code (1 atoms): 4 s on 8 vCPUs (AMD EPYC)."]}